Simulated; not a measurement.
{"formula": "Rb6Si10O23", "space_group": "Amm2", "property": "surface energy and band edges", "of": {"face": "(1 2 0)", "terminations": ["SiO, with O at 0.30 Å beneath it as cut", "O, with Si at 0.14 Å beneath it as cut"]}, "method": {"name": "r²SCAN on a slab", "program": "dft"}, "notes": ["The cut breaks 13.9 Rb–O (2.99 to 3.69 Å) and 4.6 Si–O (1.60 to 1.66 Å) bonds per nm², for the two new faces together.", "The slab's two sides differ, so its energy and stress are their means, and any pair of numbers is in the order of the terminations.", "The slab is bare and stoichiometric. A learned potential (PET-OMat) chose its cut.", "The remaining notes are on the crystal's structure and ground state.", "The gap in r²SCAN is typically 20 to 30% too narrow, by our tests."], "caution": "Some of these results are doubtful; see the notes after them.", "values": {"mean_surface_energy_J_per_m2": null, "ionisation_energy_eV": null, "electron_affinity_eV": null}, "structure": {"cell": {"a": 8.122, "b": 16.454, "c": 9.348}, "sites": [["Rb", "2a", 0, 0, 0.0034], ["Rb", "2b", 0.5, 0, 0], ["Rb", "4d", 0, 0.121, 0.6343], ["Rb", "4e", 0.5, 0.1195, 0.6353], ["Si", "4c", 0.2001, 0, 0.3566], ["Si", "8f", 0.1898, 0.204, 0.9429], ["Si", "8f", 0.3117, 0.1697, 0.238], ["O", "2a", 0, 0, 0.3388], ["O", "4c", 0.2589, 0, 0.5161], ["O", "4d", 0, 0.2304, 0.9049], ["O", "4e", 0.5, 0.1743, 0.1809], ["O", "8f", 0.1993, 0.2138, 0.119], ["O", "8f", 0.2434, 0.1196, 0.8805], ["O", "8f", 0.2625, 0.0758, 0.2554], ["O", "8f", 0.2981, 0.2165, 0.3891]], "relaxed_in": "r²SCAN", "starting_structure": "a calculated one from the Materials Project", "slab": {"atoms": 117, "thickness_A": 17.3, "surface_cell": {"a": 9.35, "b": 12.47, "gamma": 68.0}}}, "ground_state": {"method": "r²SCAN", "program": "dft", "energy_above_hull_meV_per_atom": 7, "magnetic_order": "none"}, "notes_on_the_results": {"notes": ["As cut, the slab has an electric field inside, from a polar cut or from charge that passes between its sides, and it wasn't relaxed. Another termination of this face needn't have one. Such a field tilts a slab's levels, and makes its energy depend on its thickness. So its figures are unreliable, and none is given as a value.", "The remaining notes are on the crystal's structure and ground state.", "Another structure of this formula, a measured one (COD 1528018) in space group Amm2 too but with its atoms arranged differently, lies 6 meV per atom below the crystal."], "on_the_method": {"known_error": "None applies, since it gives no value."}}, "run_times": {"this_property": ["The learned potential PET-OMat, first guess at the structure, which DFT may not use (39 atoms): 10 s on 4 vCPUs (AMD EPYC).", "The learned potential PET-OMat, screening and relaxations of candidate slabs, 6 runs: from 2.7 min (at most 128 atoms, 1 face) to 34 min (at most 128 atoms, 12 faces) on 16 vCPUs, summing to 66 min.", "r²SCAN single point, 21 runs: from 35 s (78 atoms, 9 k-points, cell with vacuum) to 6.8 min (117 atoms, 30 k-points, cell with vacuum) on 16 vCPUs, summing to 57 min.", "r²SCAN single point, 5 runs (39 atoms): from 24 s (3×3×3 k-mesh) to 55 s (30 k-points) on 4 vCPUs (AMD EPYC), summing to 3.0 min.", "r²SCAN relaxation in a fixed cell (78 atoms, 4 k-points, cell with vacuum, 28 steps): 1.9 min on 16 vCPUs (AMD EPYC).", "r²SCAN single point with band energies, 2 runs (39 atoms, bands at 1 k-point): 15 s (8 k-points) and 28 s (3×3×3 k-mesh) on 4 vCPUs (AMD EPYC).", "HSE06 single point (39 atoms, 8 k-points): 20 s on 16 vCPUs (AMD EPYC).", "Together these used 34 vCPU-hours.", "These runs were for 10 cuts of its faces together."]}}